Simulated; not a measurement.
{"formula": "NiIr3Zn4", "space_group": "I4/mmm", "property": "electric field gradients and quadrupole couplings", "method": {"name": "r²SCAN", "program": "our DFT code", "known_error": "These runs use's own PAW data, which differ from the ground state's."}, "notes": ["The gradients are for atoms at rest. Vzz is the tensor's principal value of largest size. A coupling is the size of eQVzz/h, for the isotope's tabulated quadrupole moment Q (Stone, IAEA, INDC(NDS)-0833, 2021). A site's number counts its element's sites in the structure's order.", "Spin–orbit coupling is left out, which can move the gradients at and beside Ir. In our tests it moved some heavy elements' by next to nothing, and Bi's in Bi₂Se₃ by over half."], "caution": "Some of these results are doubtful; see the notes after them.", "values": {"sites": {"Ni": {"Vzz_1e21_V_per_m2": 0.4, "asymmetry": 0.0, "isotope": "61Ni", "quadrupole_coupling_size_MHz": 1.57, "highest_NQR_line_MHz": 0.787}, "Ir1": {"Vzz_1e21_V_per_m2": -5.68, "asymmetry": 0.0, "Vzz_axis": "along c", "isotope": "191Ir", "quadrupole_coupling_size_MHz": 112, "highest_NQR_line_MHz": 56.0}, "Ir2": {"Vzz_1e21_V_per_m2": 2.79, "asymmetry": 0.0, "Vzz_axis": "along c", "isotope": "191Ir", "quadrupole_coupling_size_MHz": 55.1, "highest_NQR_line_MHz": 27.5}, "Zn": {"Vzz_1e21_V_per_m2": 1.55, "asymmetry": 0.89, "isotope": "67Zn", "quadrupole_coupling_size_MHz": 4.58, "highest_NQR_line_MHz": 1.23}}}, "structure": {"cell": {"a": 4.207, "c": 11.867}, "sites": [["Ni", "2a", 0, 0, 0], ["Ir", "2b", 0, 0, 0.5], ["Ir", "4e", 0, 0, 0.2503], ["Zn", "8g", 0, 0.5, 0.1225]], "relaxed_in": "r²SCAN", "starting_structure": "a calculated one from the Alexandria database"}, "ground_state": {"method": "r²SCAN", "program": "our DFT code", "energy_above_hull_meV_per_atom": 38, "magnetic_order": "none"}, "notes_on_the_results": {"notes": ["At Ir2, a coarser mesh of k-points changes the gradient by 9%.", "By Löwdin's projections in our DFT code, Ir1's d orbitals hold 8.54 electrons, and dxy + dx²−y² − (dxz + dyz)/2 − dz² is +0.07, with z along the axis of Vzz; Ir2's d orbitals hold 8.47 electrons, and dxy + dx²−y² − (dxz + dyz)/2 − dz² is −0.03, with z along the axis of Vzz. These counts move charge from anions to cations, so they compare only between sites with like neighbours, and to about 0.03 electron. A positive imbalance makes Vzz more positive, but uneven p orbitals, which aren't counted, often outweigh it.", "The gradient at Ir1 and Ir2 is less sure than the known error says.", "The gradient at Ni is less sure than the known error says. In our repeats of gradients over 0.3 × 10²¹ V/m² that passed our other checks, our DFT code's and VASP's sizes differed by over a quarter at 17 of 48 sites of Ni, against 4% of the sites of most other elements.", "At Ni and Zn, a coarser mesh of k-points may change the gradient by up to a quarter, or by 0.04 × 10²¹ V/m² where it is small.", "Where the asymmetry is near 1, Vzz's sign and axis say little."]}, "run_times": {"this_property": ["Our DFT code, r²SCAN single point with electric field gradients (8 atoms, 4,000 k-points): 98 s on 4 vCPUs (Intel Xeon).", "Our DFT code, r²SCAN single point with electric field gradients on a coarser k-mesh as a check (8 atoms, 1,944 k-points): 41 s on 4 vCPUs (Intel Xeon).", "Our DFT code, r²SCAN single point (8 atoms, 864 k-points): 25 s on 4 vCPUs (AMD EPYC).", "Together these used 11 vCPU-minutes."]}}